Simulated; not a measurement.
{"formula": "K2Sn(SH)6", "space_group": "R-3", "property": "refractive index and optical absorption", "method": {"name": "r²SCAN+rVV10 by independent particles, moved to HSE06's gap, without excitons, local fields, phonons or spin–orbit coupling", "program": "dft", "known_error": "In our tests on 54 crystals with direct gaps over 1.2 eV, it missed the refractive index measured below the gap by 3% on average, while Abbe numbers were about a quarter too high, and absorption near the edge was often only half the measured."}, "notes": ["Local fields would lower the index and the absorption most for light polarised perpendicular to its layers. In our tests on four layered semiconductors, that index less the one within the layers was 0.2 to 0.6 too high, so a large birefringence may be half the real one, and a small one many times too small or of the wrong sign.", "The onsets share the error of HSE06's gap. In our tests on 150 semiconductors to which it gave 1 to 4 eV, HSE06 missed the measured gap by 0.3 eV on average, and was up to about 1 eV too narrow in ionic ones.", "The remaining notes are on the crystal's structure and ground state.", "The gap in r²SCAN+rVV10 is typically 20 to 30% too narrow, by our tests."], "structure": {"cell": {"a": 7.689, "c": 16.653}, "sites": [["K", "6c", 0, 0, 0.2686], ["Sn", "3a", 0, 0, 0], ["H", "18f", 0.0046, 0.4461, 0.7969], ["S", "18f", 0.0183, 0.5892, 0.7457]], "relaxed_in": "r²SCAN+rVV10", "starting_structure": "a calculated one, made by putting other elements into a structure from the Materials Project or the Crystallography Open Database and relaxing it with the learned potential PET-OMat"}, "values": {"refractive_index_at_long_wavelengths": 1.97, "electronic_permittivity": 3.89, "refractive_index_at_589_nm": 2.04, "refractive_index_at_589_nm_by_polarisation": {"across c": 2.03, "along c": 2.07}, "birefringence_at_long_wavelengths": 0.035, "birefringence_at_589_nm": 0.039, "abbe_number": 18, "onset_of_direct_absorption_at_1_per_μm_eV": 3.24, "onset_above_band_gap_eV": 0.11, "onset_of_direct_absorption_at_10_per_μm_eV": 4.1, "direct_absorption_at_589_nm_per_μm": 0, "efficiency_of_an_ideal_solar_cell_0.5_μm_thick_by_direct_absorption_percent": 2.4}, "ground_state": {"method": "r²SCAN+rVV10", "program": "dft", "energy_above_hull_meV_per_atom": 0, "magnetic_order": "none"}, "notes_on_the_results": {"notes": ["Every transition is moved up by 0.69 eV, which makes the least direct gap 3.21 eV, as in HSE06. The band gap in HSE06 is 3.13 eV, and without phonons nothing is absorbed between the two.", "The transition across r²SCAN+rVV10's least direct gap, at Γ, is weak: its Kane energy 2|p|²/m is 0.75 eV, as a mean over polarisations (0.00 across c and 2.2 along c). The first transition at that point whose mean Kane energy is 1 eV or more lies 1.51 eV higher.", "The polarisations' onsets lie close together: their spread, from where one reaches 1 per μm to where all do, is 0.06 eV.", "Up to 10 eV, the mean ε₂, smoothed by 0.1 eV, has peaks of 1.3 at 4.3 eV, 10 at 6.3 eV and 4.5 at 8.6 eV.", "Sunlight (AM1.5G) offers 1.2 mA/cm² above the band gap of 3.13 eV, of which a film 500 nm thick on a mirror, with no reflection at its front, absorbs 0.9 by direct transitions. With only the radiative loss of a perfect absorber with that gap, a film's efficiency would be 2.4%."]}, "run_times": {"this_property": ["HSE06 single point with band energies (15 atoms, 50 k-points, bands at 3 k-points): 16 s on 16 vCPUs (AMD EPYC).", "r²SCAN+rVV10 single point with independent-particle optics (15 atoms, 4×4×4 k-mesh, 93 bands, k·p interpolation between the k-points): 28 s on 4 vCPUs (AMD EPYC).", "r²SCAN+rVV10 single point with independent-particle optics (15 atoms, 4×4×4 k-mesh, 1 k-point for the optics, 27 empty bands): 16 s on 4 vCPUs (AMD EPYC).", "Together these used 7.2 vCPU-minutes."]}}